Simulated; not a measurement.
{"formula": "BaTmAgSe3", "space_group": "Cmcm", "property": "relaxed structure and formation energy", "method": {"name": "r²SCAN+rVV10", "program": "our DFT code"}, "notes": ["A learned potential took the relaxation's first steps, and DFT finished it. No distortion of lower symmetry was looked for, except any that an order of spins or orbitals brings, so the crystal may be unstable against one.", "The hull is built from a list of measured and predicted phases of these elements, in the same method. Most of those were relaxed by a learned potential and then loosely by DFT, which in a few left the potential's cell as it was.", "A label such as Se1 counts that element's sites, in the structure's order.", "Our list of phases has no other structure of this formula, so none was compared.", "Tm is calculated as trivalent, with its 4f electrons held in the core, so their moment and levels are left out. Its PAW file is pslibrary's, regenerated with an added f projector that was set by agreement with VASP.", "Holding 4f in the core leaves false steps in formation energy from one lanthanide to the next. The energy above the hull mostly cancels these steps. A frozen 4f shell overstates the lanthanides' contraction. In our r²SCAN tests against measured cells, insulators' volumes were typically 2% too large with Pr or Nd and 1 to 2% too small with Dy to Tm, against 0.5% too large with Y, La or Lu. Tm's empty 4f level may really lie below the conduction band, and narrow the gap.", "r²SCAN+rVV10 puts Cu's and Ag's filled d levels too high, so such a compound's gap is typically 0.6 to 1.1 eV too narrow, and can close."], "values": {"formation_energy_eV_per_atom": -1.801, "energy_above_hull_meV_per_atom": 0, "band_gap_eV": 1.59, "gap_is_direct": false, "least_direct_gap_eV": 1.91, "density_g_per_cm3": 6.9, "volume_Å3_per_atom": 26.13, "magnetic_order_without_4f_moments": "none", "dimensions_of_bonding": 3, "is_polar": false, "nearest_neighbours_Å": {"Ag–Se": 2.59, "Tm–Se": 2.86, "Ba–Se": 3.22}, "neighbours": {"Ag": "4 Se (2 at 2.59 and 2 at 2.62 Å) and 4 Tm at 3.41 Å [AgSe₄ tetrahedron]", "Ba": "8 Se (2 at 3.22, 4 at 3.41 and 2 at 3.53 Å)", "Tm": "6 Se (2 at 2.86 and 4 at 2.88 Å) and 4 Ag at 3.41 Å [TmSe₆ octahedron, angles 85 to 95°]", "Se1": "2 Ag at 2.62 Å, 2 Tm at 2.86 Å and 2 Ba at 3.22 Å", "Se2": "1 Ag at 2.59 Å, 2 Tm at 2.88 Å and 3 Ba (2 at 3.41 and 1 at 3.53 Å)"}, "shortest_distances_of_other_pairs_Å": {"Ag–Ba": 3.7}, "lowest_mixture_of_other_formulas": [{"formula": "BaTm2Se4", "space_group": "Pnma", "share_of_atoms": 0.583, "formation_energy_eV_per_atom": -2.313, "structure_is_from": "the Materials Project"}, {"formula": "BaAg2Se2", "space_group": "Pnma", "share_of_atoms": 0.417, "formation_energy_eV_per_atom": -1.047, "structure_is_by_analogy": true}], "energy_above_that_mixture_meV_per_atom": -15}, "structure": {"cell": {"a": 4.215, "b": 14.067, "c": 10.576}, "sites": [["Ag", "4c", 0, 0.4672, 0.25], ["Ba", "4c", 0, 0.7507, 0.25], ["Tm", "4a", 0, 0, 0], ["Se", "4c", 0, 0.0777, 0.25], ["Se", "8f", 0, 0.3645, 0.0463]], "relaxed_in": "r²SCAN+rVV10", "before_relaxation": {"source": "a calculated one from the Alexandria database", "space_group": "Cmcm", "cell": {"a": 4.264, "b": 14.307, "c": 10.713}, "sites": [["Ag", "4c", 0, 0.4686, 0.25], ["Ba", "4c", 0, 0.7517, 0.25], ["Tm", "4a", 0, 0, 0], ["Se", "4c", 0, 0.0787, 0.25], ["Se", "8f", 0, 0.3658, 0.0471]]}}, "notes_on_the_results": {"notes": ["Through its 4 Se, Ag shares edges with 3 Ba and 4 Tm, and corners with 2 Ag (Ag–Se–Ag 107°) and 4 Ba. Through its 8 Se, Ba shares faces with 2 Ba, edges with 3 Ag, 4 Ba and 6 Tm, and corners with 4 Ag and 4 Tm. Through its 6 Se, Tm shares edges with 4 Ag, 6 Ba and 2 Tm, and corners with 4 Ba and 2 Tm (Tm–Se–Tm 135°).", "The formation energy is relative to fcc Ag, bcc Ba, hcp Tm (taken without spin, though weak 5d moments would lower that metal by about 25 meV per atom in r²SCAN with 4f frozen) and trigonal Se.", "The relaxed crystal is itself among the listed phases, one built by analogy with a form of BaYAgSe₃.", "No moments survive from a start with parallel spins.", "The band gap is indirect, from Γ to the zone-boundary point k = (0, 1, 0). The least direct gap lies at the zone-boundary point k = (0, 1, 0). Here k is in the reciprocal axes of the conventional cell."], "on_the_method": {"known_error": "On compounds with a large volume per atom in our tests, it missed measured formation enthalpies by 0.06 eV per atom and volumes by 1.7% on average. Its competing phases and elements may have used any of our builds. Put on one zero, their energies agreed within 0.13 meV per atom in nine of ten, but about one magnetic run in fifty ended in another state."}}, "run_times": {"relaxation_and_ground_state": ["The learned potential PET-OMat, first guess at the structure, which DFT may not use (12 atoms): 8 s on 4 vCPUs (AMD EPYC).", "Our DFT code, r²SCAN+rVV10 single point, 2 runs (12 atoms): 24 s (48 k-points, spin-polarised) and 34 s (144 k-points) on 4 vCPUs (Intel Xeon).", "Our DFT code, r²SCAN+rVV10 relaxation (12 atoms, 48 k-points, 6 steps): 11 s on 16 vCPUs (Intel Xeon).", "Our DFT code, r²SCAN+rVV10 single point with band energies (12 atoms, 48 k-points, bands at 52 k-points): 10 s on 16 vCPUs (Intel Xeon).", "Our DFT code, r²SCAN+rVV10 single point with band energies (12 atoms, 48 k-points, bands at 8 k-points): 26 s on 4 vCPUs (Intel Xeon).", "Together these used 12 vCPU-minutes."]}}